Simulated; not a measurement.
{"formula": "Pt3In2", "space_group": "P6_3/mmc", "property": "surface energy and work function", "of": {"face": "(0 0 0 1)", "termination": "In, with 3 Pt at 0.11 Å beneath it as cut"}, "method": {"name": "r²SCAN on a slab", "program": "dft", "known_error": "In our r²SCAN tests, work functions were 0.2 eV too low on average and up to 0.7 (37 faces of 16 crystals), and five elements' mean surface energies within 21% of measurement; compounds' are untested."}, "notes": ["The surface stress is rough: in our test on one face of a metal, it went from 0.8 to 1.9 N/m with the mesh and the thickness.", "The cut breaks 22.0 Pt–In (2.89 Å) and 22.0 Pt–Pt (2.98 Å) bonds per nm², for the two new faces together.", "The slab is bare and stoichiometric. A learned potential (PET-OMat) chose its cut and starting positions, from which r²SCAN relaxed it. A reconstruction may have been missed, and no other thickness was tried.", "The values leave out spin–orbit coupling."], "values": {"surface_energy_J_per_m2": 1.05, "work_function_eV": 4.78, "tensile_surface_stress_averaged_over_directions_N_per_m": 2.2, "outer_atoms_move_out_from_slab_middle_A": {"In": 0.09}}, "structure": {"cell": {"a": 5.612, "c": 13.825}, "sites": [["Pt", "12k", 0.1657, 0.3314, 0.0905], ["In", "2b", 0, 0, 0.25], ["In", "2c", "1/3", "2/3", 0.25], ["In", "4f", "1/3", "2/3", 0.5823]], "relaxed_in": "r²SCAN", "starting_structure": "a calculated one from the Materials Project", "slab": {"atoms": 20, "thickness_A": 13.8, "surface_cell": {"a": 5.61, "b": 5.61, "gamma": 120.0}}}, "ground_state": {"method": "r²SCAN", "program": "dft", "energy_above_hull_meV_per_atom": 0, "magnetic_order": "none"}, "run_times": {"this_property": ["The learned potential PET-OMat, first guess at the structure, which DFT may not use (20 atoms): 14 s on 4 vCPUs (AMD EPYC).", "The learned potential PET-OMat, screening and relaxations of candidate slabs, 4 runs: from 33 s (at most 112 atoms, 1 face) to 3.4 min (at most 112 atoms, 11 faces) on 16 vCPUs, summing to 5.5 min.", "r²SCAN relaxation in a fixed cell, 4 runs (cell with vacuum): from 12 s (20 atoms, 49 k-points, 4 steps) to 1.8 min (60 atoms, 21 k-points, 4 steps) on 16 vCPUs (AMD EPYC), summing to 4.5 min.", "r²SCAN single point, 7 runs: from 14 s (20 atoms, 500 k-points) to 2.1 min (60 atoms, 40 k-points, cell with vacuum) on 16 vCPUs (AMD EPYC), summing to 8.6 min.", "Together these used 5.0 vCPU-hours.", "These runs were for 4 cuts of its faces together."]}}